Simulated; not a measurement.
{"formula": "LaScPt2Al", "space_group": "I-4m2", "property": "Bader charges", "method": {"name": "r²SCAN, with Bader's analysis of the density", "program": "our DFT code", "known_error": "In our tests on over 100 crystals, our DFT code's and VASP's mean charges of an element differed by 0.01 e in the median, and by about 0.3 e at most, in perchlorates, where our DFT code's match a calculation with all the electrons."}, "notes": ["A Bader charge is not an oxidation state: in a salt it's usually smaller, and in an alloy it also counts how the atoms share the space.", "Our own script averages the atoms' charges, and gives any maximum of the density on a bond between two like atoms of a non-metal or metalloid to those atoms.", "Electrons between the atoms, as in an electride, count as an atom's unless the density has a maximum there.", "The values leave out spin–orbit coupling."], "structure": {"cell": {"a": 4.211, "c": 11.931}, "sites": [["La", "2a", 0, 0, 0], ["Sc", "2c", 0, 0.5, 0.25], ["Pt", "4e", 0, 0, 0.3848], ["Al", "2d", 0, 0.5, 0.75]], "relaxed_in": "r²SCAN", "starting_structure": "a calculated one from the Alexandria database"}, "values": {"mean_charges_e": {"La": 1.61, "Sc": 1.55, "Pt": -2.32, "Al": 1.49}, "mean_basin_volumes_Å3": {"La": 22.1, "Sc": 10.9, "Pt": 31.4, "Al": 9.9}}, "ground_state": {"method": "r²SCAN", "program": "our DFT code", "energy_above_hull_meV_per_atom": 65, "magnetic_order": "none"}, "run_times": {"this_property": ["Our DFT code, r²SCAN single point with Bader charges (5 atoms, 864 k-points): 22 s on 4 vCPUs (Intel Xeon)."]}}